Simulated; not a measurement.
{"material": "amorphous Ge₂₉Te₃₁S₂₄Se₁₆", "family": "selector and phase-change alloys", "design": {"base": "Te", "second": "Se", "second_percent": 16, "third": "S", "third_percent": 24, "fourth": "Ge", "fourth_percent": 29}, "nominal_atomic_percent": {"Ge": 29.0, "S": 24.0, "Se": 16.0, "Te": 31.0}, "method": "A learned potential (a NEP) cooled 6 melts of about 100 atoms (starting temperature 1200 K) at 0.7 K/ps, under 0.3 GPa, and another, PET-MAD, annealed them. r²SCAN+rVV10 then relaxed each glass's atoms and volume at 0 K. The melts were cooled under a load, which was chosen to bring six trial glasses near their measured densities. So fast a quench leaves more disorder than a real glass has, and the composition may really crystallise or unmix. VASP then calculated the cells in r²SCAN+rVV10 at one k-point, without spin. A cell counts as relaxed if no force is over 0.15 eV/Å. A learned potential proposes how the ions follow a strain or a field, and directions in which it slides are pinned. That can leave one cell's modulus a fifth too high. The moduli are Voigt's averages, an upper bound. Neighbours are counted within 0.4 Å of the sum of their covalent radii but not across four-membered rings, and their means are over the atoms. The mean bond length averages each kind of bond's median. The formation energy is from the elements' crystals and molecules, whose runs had their own cutoff and k-meshes, with no correction. The electrons' responses are plain r²SCAN's. The spectrum is of independent electrons on a finer mesh, with the empty bands raised by HSE06's shift. Tauc's line is fitted where α is 100,000 to 400,000 per cm. The index is at 1550 nm, from that spectrum alone. The index leaves out the defects' absorption, below the Tauc gap or under 0.25 eV in r²SCAN. A nearly gapless cell's index can be a fifth from the others'.", "check_against_measurements": {"summary": "Against measurements on chalcogenide films and glasses, this method's mean error, and its root-mean-square error in a change, were: density 3% low and 4% (32 cases, and 1 with no value); Young's modulus 14% low and 20% (32 cases); index 7% high and 11% (18 cases); dielectric constant κ 4% high and 24% (8 cases, and 2 with no value); Tauc gap 22% low and 29% (27 cases). Over amorphous materials of all sorts, they were 1% high and 2% for 50 bond lengths, and 1% high and 13% for 53 coordination numbers. Between like materials the Tauc gap did no better than predicting no change. There were too few cases to judge dielectric constant κ. No formation energy or thermal conductivity was compared.", "properties": {"density": {"bar": "met", "least_change_taken_as_resolved": "10%"}, "Young's modulus": {"bar": "missed, with an error in a change of 20%, against a bar of 13% and 44% for predicting no change", "least_change_taken_as_resolved": "22%"}, "refractive index": {"bar": "missed, with an error in a change of 11%, against a bar of 3.5% and 22% for predicting no change", "least_change_taken_as_resolved": "13%"}, "mean bond length": {"bar": "missed, with an error in a change of 2.7% among films, against a bar of 2% and 22% for predicting no change", "least_change_taken_as_resolved": "4%"}, "mean coordination number": {"bar": "missed, with an error in a change of 13% (15% among films), against a bar of 10% and 69% for predicting no change", "least_change_taken_as_resolved": "17%"}}, "failed": {"Tauc gap, between like materials": "an error in a change of 29%, against a bar of 9% and 24% for predicting no change"}}, "remarks": ["Tauc's line is fitted to the cells' mean r²SCAN spectrum of independent electrons, raised by that much, where α is 100,000 to 400,000 cm⁻¹."], "density_g_per_cm3": {"mean": 4.324, "standard_error": 0.025, "cells": 6}, "youngs_modulus_gpa": {"mean": 18.925, "standard_error": 1.126, "cells": 6}, "refractive_index": {"mean": 3.079, "standard_error": 0.078, "cells": 4}, "static_dielectric_constant": {"mean": 13.427, "standard_error": 0.881, "cells": 4}, "tauc_gap_ev": {"mean": 0.893, "standard_error": 0.043, "cells": 4}, "mean_coordination": {"mean": 2.587, "standard_error": 0.007, "cells": 6}, "mean_bond_length_angstrom": {"mean": 2.441, "standard_error": 0.003, "cells": 6}, "formation_energy_ev_per_atom": {"mean": -0.124, "standard_error": 0.003, "cells": 6}, "reuss_lower_bound_on_youngs_modulus_gpa": 17.08, "neighbours": {"Ge": {"Ge": {"number": 0.08, "median_distance_angstrom": 2.494}, "S": {"number": 1.644, "median_distance_angstrom": 2.244}, "Se": {"number": 1.075, "median_distance_angstrom": 2.381}, "Te": {"number": 1.092, "median_distance_angstrom": 2.617}}, "S": {"Ge": {"number": 1.986, "median_distance_angstrom": 2.244}, "Te": {"number": 0.035, "median_distance_angstrom": 2.499}}, "Se": {"Ge": {"number": 1.948, "median_distance_angstrom": 2.381}, "Te": {"number": 0.073, "median_distance_angstrom": 2.584}}, "Te": {"Ge": {"number": 1.022, "median_distance_angstrom": 2.617}, "S": {"number": 0.027, "median_distance_angstrom": 2.499}, "Se": {"number": 0.038, "median_distance_angstrom": 2.584}, "Te": {"number": 1.011, "median_distance_angstrom": 2.788}}}, "spectrum": {"note": "Near and below the gap it includes the defect states that so fast a quench leaves.", "photon_energy_ev": [0.4, 0.9, 1.4, 1.9, 2.4, 2.9, 3.4, 3.9], "epsilon_2": [0.0, 0.948, 2.183, 4.583, 6.154, 6.949, 7.172, 6.926]}, "notes_on_the_results": {"remarks": ["HSE06's highest filled and lowest empty levels at Γ, which may be a defect's, lie 1.09, 1.02, 0.81, 0.60 eV apart in the cells. It puts the six levels on each side of the gap 0.43 eV further apart, on average, than r²SCAN does.", "The cells' own indices are 3.047, 2.973, 3.299, 2.985, and those cells' mean density is 4.314 g/cm³."]}, "run_times": ["melt and quench on a learned NEP in LAMMPS, and an anneal on PET-MAD-S 1.6, 6 runs (100 atoms): 1,011 to 1,355 s each on 4 vCPUs (AMD EPYC).", "r²SCAN+rVV10 relaxation in VASP, 6 runs (100 atoms): 578 to 1,935 s each on 16 vCPUs (AMD EPYC, Intel Xeon).", "r²SCAN response to a field in VASP, 4 runs (100 atoms): 1,697 to 4,434 s each on 16 vCPUs (AMD EPYC, Intel Xeon).", "r²SCAN+rVV10 force constants in VASP, 4 runs (100 atoms): 757 to 960 s each on 16 vCPUs (AMD EPYC).", "r²SCAN+rVV10 elastic constants in VASP, 6 runs (100 atoms): 907 to 1,813 s each on 16 vCPUs (AMD EPYC, Intel Xeon).", "HSE06 levels in VASP, 4 runs (100 atoms): 166 to 234 s each on 16 vCPUs (AMD EPYC).", "r²SCAN optical spectrum in VASP, 4 runs (100 atoms): 452 to 851 s each on 16 vCPUs (AMD EPYC, Intel Xeon)."]}